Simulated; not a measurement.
{"formula": "MoSb2Se", "space_group": "P2_1/c", "property": "core-level shift in X-ray photoemission", "of": {"line": "Se 3d", "reference": "2H-NbSe₂, in space group 194"}, "method": {"name": "r²SCAN without spin–orbit coupling, with a core electron lifted to the Fermi level on one atom in a supercell of 64 atoms, and the valence electrons relaxed (ΔSCF). Our own script subtracts the reference crystal's result", "program": "VASP 6.6.1", "known_error": "In our tests on 43 lines of metals it missed the measured shifts by 0.3 eV on average, and Pd's and Pt's in intermetallics were about 0.6 too high."}, "notes": ["The sites of Se are numbered as the structure lists them, and a value without a site is the mean over its atoms.", "A positive shift is a higher binding energy than the reference's. The initial-state part is from the level's depth in the ground state, and the screening part is positive where the hole is screened less well than in the reference. Satellites, vibrations and surfaces are left out.", "The level's depth is from the crystal's own cell, and the screening part from two runs of the supercell with the same settings, with the hole and without. There the hole's atom is a species of its own, and the others may have softer PAW files.", "The reference was calculated at its measured structure."], "values": {"binding_energy_from_the_fermi_level_eV": 54.41, "binding_energy_shift_eV": 1.31, "initial_state_part_eV": 1.17, "screening_part_eV": 0.14, "binding_energy_from_the_fermi_level_by_site_eV": {"Se1": 54.41, "Se2": 54.42}, "binding_energy_shift_by_site_eV": {"Se1": 1.31, "Se2": 1.32}, "initial_state_part_by_site_eV": {"Se1": 1.16, "Se2": 1.19}, "screening_part_by_site_eV": {"Se1": 0.15, "Se2": 0.14}, "counted_from": "the Fermi level", "reference_counted_from": "the Fermi level"}, "structure": {"cell": {"a": 6.62, "b": 6.601, "c": 18.634, "beta": 93.78}, "sites": [["Mo", "4e", 0.1717, 0.1241, 0.0052], ["Mo", "4e", 0.172, 0.6256, 0.0054], ["Sb", "4e", 0.3031, 0.0951, 0.2757], ["Sb", "4e", 0.3021, 0.6545, 0.2753], ["Sb", "4e", 0.4263, 0.1248, 0.4266], ["Sb", "4e", 0.4259, 0.6246, 0.4261], ["Se", "4e", 0.0882, 0.1252, 0.5991], ["Se", "4e", 0.0873, 0.625, 0.5993]], "relaxed_in": "r²SCAN", "starting_structure": "a measured one from the Crystallography Open Database"}, "ground_state": {"method": "r²SCAN", "program": "our DFT code", "energy_above_hull_meV_per_atom": 0, "magnetic_order": "none"}, "run_times": {"this_property": ["VASP, r²SCAN ground state with its core levels, 2 runs: 56 s (6 atoms, 784 k-points) and 81 min (32 atoms, 112 k-points) on 16 vCPUs (AMD EPYC).", "VASP, r²SCAN ΔSCF core-level binding energy from a ground state and a core-hole run, 3 runs: from 11 min (54 atoms, 3×3×3 k-mesh) to 30 min (64 atoms, 16 k-points) on 16 vCPUs, summing to 64 min.", "Together these used 39 vCPU-hours.", "Its runs, timed or not, include those on its reference."]}}